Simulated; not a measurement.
{"formula": "C40H28O2P2", "space_group": "P-1", "property": "effective masses", "method": {"name": "r²SCAN+rVV10 without spin–orbit coupling or phonons, as the bare bands' conductivity masses, averaged over each edge's carriers at 300 K", "program": "The DFT code and BoltzTraP2 26.3.1"}, "notes": ["A carrier's mass is the harmonic mean over directions.", "The distance to the next band is the least at one k-point, among the states within 0.1 eV of the edge.", "A density-of-states mass gives the effective density of states at 300 K, and can lie under the conductivity mass where a band isn't parabolic.", "Values are capped at 50 mₑ. A heavier mass is only rough, and the interpolation's noise can make it far too light.", "Coordinates of k are in the reciprocal axes of the conventional cell.", "The remaining notes are on the crystal's structure and ground state.", "In a crystal of molecules, the gap in r²SCAN+rVV10 was typically 35 to 45% narrower than by G₀W₀ in our tests."], "structure": {"cell": {"a": 9.011, "b": 9.281, "c": 9.926, "alpha": 66.85, "beta": 71.88, "gamma": 77.66}, "sites": [["C", "2i", 0.024, 0.2577, 0.4311], ["C", "2i", 0.0798, 0.4896, 0.4603], ["C", "2i", 0.095, 0.8723, 0.8828], ["C", "2i", 0.1286, 0.7229, 0.4928], ["C", "2i", 0.1344, 0.3616, 0.4058], ["C", "2i", 0.1737, 0.8048, 0.9971], ["C", "2i", 0.1854, 0.5965, 0.4365], ["C", "2i", 0.1794, 0.9118, 0.7317], ["C", "2i", 0.1884, 0.4517, 0.8823], ["C", "2i", 0.2194, 0.3462, 0.8065], ["C", "2i", 0.2304, 0.4063, 0.0179], ["C", "2i", 0.2892, 0.1941, 0.8674], ["C", "2i", 0.2945, 0.3429, 0.3292], ["C", "2i", 0.3015, 0.2546, 0.0791], ["C", "2i", 0.3284, 0.1479, 0.0041], ["C", "2i", 0.3431, 0.5731, 0.3617], ["C", "2i", 0.3368, 0.7777, 0.9606], ["C", "2i", 0.3419, 0.8848, 0.6947], ["C", "2i", 0.3961, 0.4483, 0.3094], ["C", "2i", 0.4219, 0.8186, 0.8092], ["H", "2i", 0.0319, 0.1056, 0.0885], ["H", "2i", 0.0652, 0.1596, 0.3909], ["H", "2i", 0.1083, 0.774, 0.115], ["H", "2i", 0.1197, 0.9659, 0.6415], ["H", "2i", 0.1325, 0.5696, 0.8358], ["H", "2i", 0.2096, 0.8054, 0.4714], ["H", "2i", 0.1884, 0.3819, 0.7], ["H", "2i", 0.2075, 0.4893, 0.0757], ["H", "2i", 0.312, 0.1118, 0.8087], ["H", "2i", 0.3782, 0.0282, 0.0547], ["H", "2i", 0.3973, 0.7261, 0.0503], ["H", "2i", 0.4047, 0.9176, 0.5761], ["H", "2i", 0.4238, 0.6539, 0.3451], ["H", "2i", 0.5188, 0.4334, 0.2513], ["P", "2i", 0.3667, 0.1876, 0.2503], ["O", "2i", 0.3184, 0.029, 0.3557]], "relaxed_in": "r²SCAN+rVV10", "starting_structure": "a measured one from the Crystallography Open Database"}, "values": {"electron_mass_mₑ": 8.7, "electron_masses_by_direction_mₑ": {"at 2° from a": 3.8, "at 21° from [1−1−1]": 18, "at 13° from [01−1]": 40}, "electron_density_of_states_mass_mₑ": 6.4, "effective_density_of_conduction_states_at_300_K_per_cm3": 4.1e+20, "conduction_bottom_at": "zone-boundary point k = (0.5, 0.5, 0)", "distance_to_the_next_conduction_band_eV": 0.8, "hole_mass_mₑ": 16, "hole_masses_by_direction_mₑ": {"along a": 5.5, "at 4° from the normal to the ab plane": "over 50", "at 12° from b": "over 50"}, "hole_density_of_states_mass_mₑ": 9.8, "effective_density_of_valence_states_at_300_K_per_cm3": 7.7e+20, "valence_top_at": "zone-boundary point k = (0.5, 0.5, 0)", "distance_to_the_next_valence_band_eV": 0.78}, "ground_state": {"method": "r²SCAN+rVV10", "program": "dft", "energy_above_hull_meV_per_atom": 158, "magnetic_order": "none"}, "notes_on_the_results": {"notes": ["Holes, whose edge lies at the zone-boundary point k = (0.5, 0.5, 0): 5.53 mₑ along a, 160 at 4° from the normal to the ab plane and 310 at 12° from b, with a harmonic mean of 15.8. Their density-of-states mass, with all bands and valleys, is 9.78 mₑ. At the edge's own wavevector, the next band lies 0.86 eV lower. Among the states within 0.1 eV of the edge, that vertical distance falls to about 0.78 eV."], "on_the_method": {"known_error": "We have no test on crystals of molecules or on bands as narrow as its electrons' and holes', whose masses depend strongly on the functional, and whose real carriers often hop as small polarons."}}, "run_times": {"this_property": ["r²SCAN+rVV10 single point with band energies, 4 runs (72 atoms, 12 k-points): from 36 s (bands at 42 k-points) to 2.0 min (bands at 320 k-points) on 16 vCPUs (Intel Xeon), summing to 5.3 min.", "BoltzTraP2, band interpolation and Boltzmann transport (72 atoms, 2 bands, 235 irreducible k-points): 3 s on 4 vCPUs (AMD EPYC).", "Together these used 85 vCPU-minutes."]}}